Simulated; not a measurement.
{"formula": "Cs2InNpBr6", "space_group": "Pmmn", "property": "magnetic ground state among collinear orders", "method": {"name": "r²SCAN+U (U = 1 eV on Np)", "program": "dft", "known_error": "Our tests don't give its error for the magnetic order of a compound of Np or Pu, and it can choose the wrong order, or give one to a crystal that really has none."}, "notes": ["The moments are spins alone, and a site's is that within a sphere whose radius is about 0.4 of its atom's shortest bond.", "The values with spin–orbit coupling rest on a further run, with no atom moved and the spins started along c. All the others leave it out. A small change in an actinide's spin doesn't show that the coupling matters little.", "The moments on neptunium are the spins alone, without the orbital moment, which opposes the spin and is usually as large or larger. The real moments on neptunium, and their order, may be quite different, or they may vanish."], "caution": "Some of these results are doubtful; see the notes after them.", "structure": {"origin_choice": 2, "cell": {"a": 8.174, "b": 12.02, "c": 9.072}, "sites": [["Cs", "4e", 0.25, 0.0266, 0.2002], ["In", "2a", 0.25, 0.25, 0.7155], ["Np", "2b", 0.25, 0.75, 0.7839], ["Br", "4e", 0.25, 0.5091, 0.7947], ["Br", "4f", 0.009, 0.25, 0.4291], ["Br", "4f", 0.508, 0.25, 0.9798]], "relaxed_in": "r²SCAN+U (U = 1 eV on Np)", "starting_structure": "a calculated one from the Alexandria database"}, "values": {"magnetic_order": "ferromagnetic", "kind_of_order_is_decided_in_this_method": false, "net_moment_μB_per_formula_unit": 4.0, "magnetisation_T": 0.1, "site_moments_μB": {"Np": 3.76}, "with_spin_orbit": {"sizes_of_spin_moments_μB": {"Np": 3.63}, "net_spin_moment_μB_per_formula_unit": 3.88}, "without_it_on_the_same_k_points": {"sizes_of_spin_moments_μB": {"Np": 3.76}, "net_spin_moment_μB_per_formula_unit": 4.0}, "list_of_orders": [{"order": "spins opposed in none of the Np–Np pairs at 8.17 Å, none at 8.26 Å and all at 8.91 Å", "energy_meV_per_magnetic_atom": -0.2}, {"order": "spins opposed in none of the Np–Np pairs at 8.17 Å, all at 8.26 Å and none at 8.91 Å", "energy_meV_per_magnetic_atom": -0.1}, {"order": "spins opposed in none of the Np–Np pairs at 8.17 Å, half at 8.26 Å and half at 8.91 Å", "energy_meV_per_magnetic_atom": 0.0}, {"order": "parallel spins", "energy_meV_per_magnetic_atom": 0}, {"order": "spins opposed in all of the Np–Np pairs at 8.17 Å, half at 8.26 Å and half at 8.91 Å", "energy_meV_per_magnetic_atom": 0.0}]}, "ground_state": {"method": "r²SCAN+U", "program": "dft", "energy_above_hull_meV_per_atom": 42}, "notes_on_the_results": {"notes": ["By their coarse meshes of k-points, the list's energies can be several meV off.", "The magnetic order is undecided, since the lowest states are too close to rank with confidence. One of them has opposed spins and no net moment, and the values are for another. The spins lie 8.2 Å or more apart and hardly couple, so they would be paramagnetic at all but the lowest temperatures.", "No state is clearly lower than this one, of those found from six collinear starts. The list's distances and energies, per Np, are from rougher runs with fewer k-points, on the structure relaxed from parallel spins. With the full k-points, and relaxed only where that promised a gain, the best other state lies 0.1 meV per Np lower. That is so slight that parallel spins are shown by convention. The gap depends on the order: in r²SCAN+U and on the same k-points, another state, with opposed spins and no net moment, has a gap that is 0.13 eV wider. The list leaves out further states, from +0.1 up.", "The electrons with a U may settle in several states, and this is the lowest that a search found in this cell."]}}